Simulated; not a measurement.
{"formula": "Cu2ZrS3", "space_group": "C2/m", "property": "Seebeck coefficient against doping and temperature", "of": {"carriers": "electrons"}, "method": {"name": "Boltzmann equation at a constant relaxation time, on r²SCAN's bands with spin–orbit coupling", "program": "The DFT code and BoltzTraP2 26.3.1", "known_error": "In our tests on 18 doped crystals with gaps under 1 eV in r²SCAN, it missed 76 measured coefficients by 24 μV/K in the median, and nine in ten by under 100. Our checks add no k-points between the lines that a note describes, so a value can occasionally be off by several times what they show, above all where many bands cross near an edge, as in a supercell."}, "notes": ["Each mass is that of one parabolic band with as many electrons and the same conductivity or Seebeck coefficient. Those are of the electrons alone, and count the undoped crystal's own among them.", "The values without an axis are for grains of all orientations side by side. In so low a symmetry the axes are the conductivity's principal ones, which are found anew at each doping and temperature.", "While one sign of carrier conducts, the coefficient depends on how the relaxation time changes with energy, and not on its length. The second set of values has scattering in proportion to the density of states, which in doped crystals missed measurements by more, nearly always falling short, and sometimes had the wrong sign.", "Doping only moves the Fermi level in the static crystal's bands, which is crude at 10²¹ per cm³. Phonon drag and polarons are left out, and whether the crystal can be so doped or so heated isn't calculated.", "The remaining notes are on the crystal's structure and ground state.", "r²SCAN puts Cu's and Ag's filled d levels too high, so such a compound's gap is typically 0.6 to 1.1 eV too narrow, and can close."], "caution": "Some of these results are doubtful; see the notes after them.", "values": {"net_doping_per_cm3": [1e+18, 1e+19, 1e+20, 1e+21], "seebeck_coefficient_microvolt_per_K": {"300 K": [-500, -304, -131, -26], "600 K": [-558, -399, -210, -52], "900 K": [-227, -373, -253, -79]}, "seebeck_coefficient_with_scattering_by_density_of_states_microvolt_per_K": {"300 K": [-451, -256, -87, -20], "600 K": [-528, -341, -155, -44], "900 K": [-396, -371, -204, -58]}, "seebeck_coefficient_by_axis_microvolt_per_K": {"best conducting": {"300 K": [-502, -306, -134, -35], "600 K": [-563, -407, -219, -63], "900 K": [-232, -382, -264, -86]}, "second": {"300 K": [-501, -305, -130, -1], "600 K": [-557, -390, -199, -17], "900 K": [-255, -367, -233, -47]}, "third": {"300 K": [-490, -294, -114, -1], "600 K": [-527, -366, -173, -22], "900 K": [-97, -308, -217, -91]}}, "conductivity_over_relaxation_time_1e18_per_ohm_m_s": {"300 K": [0.034, 0.34, 3.3, 27], "600 K": [0.035, 0.32, 3.2, 25], "900 K": [0.19, 0.37, 2.9, 23]}, "conductivity_over_relaxation_time_by_axis_1e18_per_ohm_m_s": {"best conducting": {"300 K": [0.064, 0.64, 6.3, 60], "600 K": [0.068, 0.63, 6.2, 57], "900 K": [0.4, 0.75, 6.0, 54]}, "second": {"300 K": [0.028, 0.28, 2.7, 17], "600 K": [0.028, 0.26, 2.5, 15], "900 K": [0.14, 0.27, 2.1, 13]}, "third": {"300 K": [0.011, 0.11, 0.97, 3.3], "600 K": [0.0092, 0.085, 0.77, 3.1], "900 K": [0.048, 0.083, 0.61, 3.2]}}, "undoped_seebeck_coefficient_microvolt_per_K": {"600 K": -254, "900 K": -185}, "undoped_seebeck_coefficient_with_scattering_by_density_of_states_microvolt_per_K": {"600 K": -560, "900 K": -391}, "undoped_seebeck_coefficient_by_axis_microvolt_per_K": {"best conducting": {"600 K": -230, "900 K": -190}, "second": {"600 K": -321, "900 K": -219}, "third": {"600 K": -243, "900 K": null}}, "undoped_conductivity_over_relaxation_time_1e18_per_ohm_m_s": {"600 K": 0.011, "900 K": 0.18}, "undoped_conductivity_over_relaxation_time_by_axis_1e18_per_ohm_m_s": {"best conducting": {"600 K": 0.022, "900 K": 0.38}, "second": {"600 K": 0.0083, "900 K": 0.13}, "third": {"600 K": 0.0029, "900 K": 0.046}}, "undoped_carriers_of_each_sign_per_cm3": {"600 K": 2.4e+17, "900 K": 4.4e+18}, "fermi_level_above_the_conduction_band_bottom_eV": {"300 K": [-0.08, -0.02, 0.07, 0.28], "600 K": [-0.22, -0.11, 0.03, 0.28], "900 K": [-0.27, -0.2, -0.02, 0.27]}, "conductivity_mass_in_electron_masses": {"300 K": [0.83, 0.83, 0.85, 1.1], "600 K": [0.87, 0.87, 0.89, 1.1], "900 K": [0.94, 0.94, 0.96, 1.2]}, "seebeck_mass_in_electron_masses": {"300 K": [1.1, 1.1, 1.1, 0.88], "600 K": [1.1, 1.1, 1.1, 0.88], "900 K": [1.1, 1.1, 1.1, 0.91]}, "highest_power_factor_over_relaxation_time_1e10_W_per_m_K2_s": {"300 K": 5.9, "600 K": 16, "900 K": 23}, "doping_at_that_power_factor_per_cm3": {"300 K": 3e+20, "600 K": 3e+20, "900 K": 3e+20}, "seebeck_coefficient_at_that_power_factor_microvolt_per_K": {"300 K": -78, "600 K": -144, "900 K": -165}, "with_a_coefficient_of_at_least_100_microvolt_per_K": {"highest_power_factor_over_relaxation_time_1e10_W_per_m_K2_s": {"300 K": 5.9}, "doping_at_that_power_factor_per_cm3": {"300 K": 2e+20}, "seebeck_coefficient_at_that_power_factor_microvolt_per_K": {"300 K": -100}}, "gap_of_these_bands_eV": 0.7}, "structure": {"cell": {"a": 18.427, "b": 3.754, "c": 6.569, "beta": 95.94}, "sites": [["Cu", "4i", 0.043, 0, 0.1742], ["Cu", "4i", 0.2959, 0, 0.5403], ["Zr", "4i", 0.3507, 0, 0.9608], ["S", "4i", 0.0841, 0, 0.8429], ["S", "4i", 0.2429, 0, 0.2193], ["S", "4i", 0.4158, 0, 0.6529]], "relaxed_in": "r²SCAN", "starting_structure": "a calculated one from the Alexandria database"}, "ground_state": {"method": "r²SCAN", "program": "dft", "energy_above_hull_meV_per_atom": 0, "magnetic_order": "none"}, "notes_on_the_results": {"notes": ["The undoped crystal's own electrons and holes change the coefficient by 10 μV/K or more up to 10¹⁸ per cm³ at 600 K and up to 10¹⁹ at 900 K, and the second set's often at heavier doping and lower temperature too. Those values hang on the gap, and on giving electrons and holes the same relaxation time. r²SCAN usually makes a gap too narrow.", "The bands have a gap of 0.70 eV, against a gap of 0.70 eV without spin–orbit coupling.", "Within 0.3 eV of their bottom, the conduction bands have minima at the zone-boundary point k = (0, 0, 0.5) (one valley). Here k is in the reciprocal axes of the conventional cell. Valleys with a barrier of under 15 meV between them count as one. Where two bands cross, the interpolation can make the crossing look like a valley.", "The sums count the calculated bands' states within 1.2 eV of the band edges, with BoltzTraP2's limit on the Fermi function's argument (fd._FD_XMAX) set to 60. For the second set, our script finds the mean squared velocity at each energy in bins of 0.005 meV, on up to eight randomly shifted k-meshes.", "BoltzTraP2 interpolated the bands from 459 k-points that symmetry leaves distinct, and misses further points near the edges by about 1 meV. The crystal's lattice planes lie up to 9.2 Å apart, so each k-point near a band edge was put on a line of 16 across the zone, at right angles to those planes. As a check, the sums were repeated with lines of half as many, and with a Fourier series that is smoother from one line to the next, each time with other random shifts. That changes the given tables of Seebeck coefficients and conductivities by 5% or less, with a coefficient's size taken as at least 86 μV/K and at most 500. Any that it changes by over 5%, or doesn't give, is null, as is an axis's coefficient wherever its conductivity is. So is any mass or power factor that rests on one, or itself changes by over 10%, or whose best doping isn't settled.", "The undoped values hang on the gap, and the coefficient above all on the assumption that electrons and holes have the same relaxation time. At 300 K so few carriers cross the gap that they aren't given.", "The highest power factor is sought among the dopings of 10¹⁷ to 10²¹ per cm³ that give the coefficient the carriers' own sign, and leave the Fermi level within 0.5 eV of the gap. At 300 K its coefficient is under 100 μV/K in size, so the carriers' own conduction of heat would leave a poor thermoelectric."]}, "run_times": {"this_property": ["r²SCAN+SOC single point with band energies, 2 runs (12 atoms, 96 k-points): 28 s (bands at 58 k-points) and 28 s (bands at 116 k-points) on 16 vCPUs (AMD EPYC).", "r²SCAN+SOC single point with band energies, 2 runs (12 atoms, 96 k-points): 48 s (bands at 159 k-points) and 6.0 min (bands at 160 k-points) on 16 vCPUs (Intel Xeon).", "BoltzTraP2, band interpolation and Boltzmann transport, 3 runs (12 atoms, 10 bands): from 11 s (233 irreducible k-points) to 16 s (459 irreducible k-points) on 4 vCPUs (AMD EPYC), summing to 38 s.", "BoltzTraP2, band interpolation and search for valleys (12 atoms, 10 bands, 146 irreducible k-points): 2 s on 4 vCPUs (AMD EPYC).", "Together these used 2.1 vCPU-hours."]}}